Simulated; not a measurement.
{"formula": "Rh2MnGe", "space_group": "Fm-3m", "property": "magnetic ground state among collinear orders", "method": {"name": "r²SCAN", "program": "dft", "known_error": "On metals of V to Ni other than oxides and halides in our tests, it told rightly whether a magnet has a net moment or is an antiferromagnet in 82 of 96, made strong magnets' net moments 14% too large on average, and gave moments to 13 of 22 that have no magnetic order. Its competing phases and elements may have used any of our builds. Put on one zero, their energies agreed within 0.13 meV per atom in nine of ten, but about one magnetic run in fifty ended in another state."}, "notes": ["The moments are spins alone, and a site's is that within a sphere whose radius is about 0.4 of its atom's shortest bond.", "The polarisation is averaged over about 0.1 eV.", "Moments that are too large can reverse the polarisation's sign, as they do in iron.", "In our tests r²SCAN made most magnetic metals' net moments too large, a few by over half. A weak moment can be several times too large, and even a large one may not be real."], "caution": "Some of these results are doubtful; see the notes after them.", "structure": {"cell": {"a": 6.036}, "sites": [["Rh", "8c", 0.25, 0.25, 0.25], ["Mn", "4a", 0, 0, 0], ["Ge", "4b", 0.5, 0.5, 0.5]], "relaxed_in": "r²SCAN", "starting_structure": "a calculated one from the Alexandria database"}, "values": {"magnetic_order": "ferromagnetic", "kind_of_order_is_decided_in_this_method": true, "net_moment_μB_per_formula_unit": 5.01, "magnetisation_T": 1.06, "site_moments_μB": {"Rh": 0.55, "Mn": 3.87}, "spin_polarisation_at_fermi_level_percent": 83, "list_of_orders": [{"order": "parallel spins", "energy_meV_per_magnetic_atom": 0}, {"order": "spins opposed in 1/4 of the Mn–Mn pairs at 4.27 Å and half at 6.04 Å", "energy_meV_per_magnetic_atom": 101}, {"order": "spins opposed in 2/3 of the Mn–Mn pairs at 4.27 Å and 1/3 at 6.04 Å", "energy_meV_per_magnetic_atom": 131}, {"order": "spins opposed in half of the Mn–Mn pairs at 4.27 Å and all at 6.04 Å", "energy_meV_per_magnetic_atom": 138}]}, "measured": ["The measured magnetic order is ferromagnetic (quoted by Benichou et al., Revista Mexicana de Física, 2022).", "The measured net moment is 4.62 μB per formula unit (quoted by Kurtulus et al., arXiv:cond-mat/0406588, 2004).", "A real order can be non-collinear, or repeat over a longer distance than any of the few arrangements that are calculated.", "A measured moment includes the orbital part, which a calculation without spin–orbit coupling leaves out.", "Measured: net moment 1.16 μB/atom.", "Measured: saturation moment per atom 1.07 μB (L2_1).", "Measured: saturation moment per atom 1.155 μB (saturation magnetisation).", "Measured: saturation moment per atom 1.16 μB (L2_1 Heusler)."], "ground_state": {"method": "r²SCAN", "program": "dft", "energy_above_hull_meV_per_atom": 0}, "notes_on_the_results": {"notes": ["By their coarse meshes of k-points, the list's energies can be several meV off.", "The crystal's relaxation began in space group I4/mmm with 4 atoms in the primitive cell, and ended within 0.03 Å of the higher symmetry of space group Fm-3m.", "This is the lowest state found from ten collinear starts. The list's distances and energies, per Mn, are from rougher runs with fewer k-points, on the structure relaxed from parallel spins. One opposed order ends in a cell of another shape, which differs from this one by a strain of up to 9%, and lies 59 meV per Mn above this state. That isn't a coupling of the spins. An order that turns over less often, as with two layers up and two down, or unevenly, as with one spin in four, lies closer to parallel spins, at +109 meV per Mn with the full k-points, but isn't counted as the best other state. The list leaves out further states, from +148 up."]}}